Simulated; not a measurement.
{"formula": "CsTlInCl3", "space_group": "C2/m", "property": "effective masses", "method": {"name": "r²SCAN+rVV10 without spin–orbit coupling or phonons, as the bare bands' conductivity masses, averaged over each edge's carriers at 300 K", "program": "The DFT code and BoltzTraP2 26.3.1", "known_error": "In our tests against HSE06 with spin–orbit coupling, r²SCAN's mean masses were 8% off for the electrons of 12 semiconductors and 13% off for the holes of nine, which were mostly too light."}, "notes": ["A carrier's mass is the harmonic mean over directions.", "The distance to the next band is the least at one k-point, among the states within 0.1 eV of the edge.", "Spin–orbit coupling on its heavy atoms can change the masses markedly.", "Coordinates of k are in the reciprocal axes of the conventional cell.", "The remaining notes are on the crystal's structure and ground state.", "Without spin–orbit coupling, the gap in r²SCAN+rVV10 of a halide of Tl or Pb is typically about 10% too narrow."], "values": {"electron_mass_mₑ": 1.5, "electron_masses_by_direction_mₑ": {"at 21° from [10−1]": 1.2, "along b": 1.3, "at 14° from [101]": 2.1}, "electron_density_of_states_mass_mₑ": 2.0, "effective_density_of_conduction_states_at_300_K_per_cm3": 7.2e+19, "conduction_bottom_at": "near k = (0, 0.44, 0)", "distance_to_the_next_conduction_band_eV": 0.48, "hole_mass_mₑ": 1.0, "hole_masses_by_direction_mₑ": {"at 2° from [10−1]": 0.57, "at 25° from the normal to the ab plane": 1.6, "along b": 1.8}, "hole_density_of_states_mass_mₑ": 1.7, "effective_density_of_valence_states_at_300_K_per_cm3": 5.8e+19, "valence_top_at": "near k = (1, 0.22, 0)", "distance_to_the_next_valence_band_eV": 1.37}, "structure": {"cell": {"a": 19.189, "b": 4.322, "c": 10.32, "beta": 110.13}, "sites": [["Cs", "4i", 0.1597, 0, 0.0726], ["Tl", "4i", 0.1509, 0, 0.537], ["In", "4i", 0.4939, 0, 0.6617], ["Cl", "4i", 0.0088, 0, 0.1742], ["Cl", "4i", 0.3121, 0, 0.6543], ["Cl", "4i", 0.3522, 0, 0.2105]], "relaxed_in": "r²SCAN+rVV10", "starting_structure": "a calculated one from the Alexandria database"}, "ground_state": {"method": "r²SCAN+rVV10", "program": "dft", "energy_above_hull_meV_per_atom": 82, "magnetic_order": "none"}, "run_times": {"this_property": ["r²SCAN+rVV10 single point with band energies, 5 runs (12 atoms, 24 k-points): from 15 s (bands at 43 k-points) to 30 s (bands at 273 k-points) on 16 vCPUs (Intel Xeon), summing to 1.8 min.", "r²SCAN+rVV10 single point with band energies (12 atoms, 24 k-points, bands at 2 k-points): 8 s on 4 vCPUs (Intel Xeon).", "BoltzTraP2, band interpolation and Boltzmann transport (12 atoms, 2 bands, 535 irreducible k-points): 4 s on 4 vCPUs (Intel Xeon).", "Together these used 29 vCPU-minutes."]}}